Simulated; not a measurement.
{"formula": "Co16Ni13", "space_group": "I-43m", "property": "magnetocrystalline anisotropy and orbital moments", "method": {"name": "r²SCAN with spin–orbit coupling, by second variation with a local stand-in for r²SCAN's exchange–correlation kernel in the spins' response", "program": "dft", "known_error": "We haven't tested its orbital moments against measurements."}, "notes": ["Orbital moments are means over a site's atoms, within atomic spheres, in second variation, and positive where parallel to the atom's spin.", "The finest k-mesh has 125 points, with 173 empty bands and a smearing of 0.1 eV.", "An element's sites are numbered as they come in the structure.", "The remaining notes are on the crystal's structure and ground state.", "r²SCAN puts the magnetic metals Cr, Fe and Co too low in energy beside many of their compounds, so one that has been made can seem unstable, most of all where that element is among its competing phases.", "r²SCAN can give a metal moments that are too large, or that the real one lacks, and can choose the wrong order."], "values": {"anisotropy_constant_MJ_per_m3": null, "spin_magnetisation_T": 1.45, "orbital_moments_μB": {"spins along a": {"Co1": 0.078, "Co2": 0.064, "Ni1": 0.029, "Ni2": 0.049}}}, "structure": {"cell": {"a": 8.563}, "sites": [["Co", "8c", 0.1778, 0.1778, 0.1778], ["Co", "24g", 0.0909, 0.0909, 0.7191], ["Ni", "2a", 0, 0, 0], ["Ni", "24g", 0.1419, 0.1419, 0.4598]], "relaxed_in": "r²SCAN", "starting_structure": "a calculated one from the Open Quantum Materials Database"}, "ground_state": {"method": "r²SCAN", "program": "dft", "energy_above_hull_meV_per_atom": 98, "magnetic_order": "ferromagnetic"}, "notes_on_the_results": {"notes": ["Spin–orbit coupling is added to the collinear state by second variation. In r²SCAN the spin moments within atomic spheres are Co1 2.02, Co2 1.98, Ni1 0.66, Ni2 0.80 μB.", "The crystal and its order are cubic, so to second order in the coupling no direction is favoured. The fourth-order constant that is left isn't calculated. In a metal it is usually some hundredths of a MJ/m³, but can be much more where an atom has a large orbital moment."]}, "run_times": {"this_property": ["r²SCAN single point with force-theorem magnetic anisotropy (29 atoms, 5×5×5 k-mesh, spin-polarised): 2.6 min on 16 vCPUs (Intel Xeon)."]}}